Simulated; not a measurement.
{"formula": "La4Y3Mg", "space_group": "P4/mmm", "property": "magnetic ground state among collinear orders", "method": {"name": "r²SCAN", "program": "dft", "known_error": "On metals with no moment on V to Ni or in an f shell in our tests, it told rightly whether a magnet has a net moment or is an antiferromagnet in 4 of 7, gave moments to 7 of 18 that have no magnetic order, and made weak magnets' moments several times too large. Its competing phases and elements may have used any of our builds. Put on one zero, their energies agreed within 0.13 meV per atom in nine of ten, but about one magnetic run in fifty ended in another state."}, "notes": ["The moments are spins alone, and a site's is that within a sphere whose radius is about 0.4 of its atom's shortest bond.", "A label such as La1 counts that element's sites, in the structure's order.", "The polarisation is averaged over about 0.1 eV.", "r²SCAN can give a metal moments that are too large, or that the real one lacks, and can choose the wrong order."], "caution": "Some of these results are doubtful; see the notes after them.", "values": {"magnetic_order": "ferromagnetic", "kind_of_order_is_decided_in_this_method": true, "net_moment_μB_per_formula_unit": 1.3, "magnetisation_T": 0.054, "site_moments_μB": {"La1": -0.12, "La2": 0.26, "Y1": 0.63, "Y2": -0.07, "Mg": -0.07}, "spin_polarisation_at_fermi_level_percent": 22, "list_of_orders": [{"order": "parallel spins", "energy_meV_per_magnetic_atom": 0}, {"order": "spins opposed in none of the Y1–Y1 pairs at 3.82 Å and all of the La2–La2 pairs at 4.32 Å", "energy_meV_per_magnetic_atom": 48}, {"order": "parallel spins (0.1 μB on La and 0.6 μB on only half of the Y)", "energy_meV_per_magnetic_atom": 71}]}, "structure": {"cell": {"a": 3.82, "c": 19.217}, "sites": [["La", "2g", 0, 0, 0.1332], ["La", "2g", 0, 0, 0.3887], ["Y", "1c", 0.5, 0.5, 0], ["Y", "2h", 0.5, 0.5, 0.2591], ["Mg", "1d", 0.5, 0.5, 0.5]], "relaxed_in": "r²SCAN", "starting_structure": "a calculated one from the Alexandria database"}, "ground_state": {"method": "r²SCAN", "program": "dft", "energy_above_hull_meV_per_atom": 35}, "notes_on_the_results": {"notes": ["By their coarse meshes of k-points, the list's energies can be several meV off.", "This is the lowest state found from nine collinear starts. The list's distances and energies, per magnetic atom, are from rougher runs with fewer k-points, on the structure relaxed from parallel spins. With the two compared states relaxed and with the full k-points, the best other state lies 49 meV per magnetic atom higher. The list leaves out further states, from +101 up. The atoms that count as magnetic here are 1/3 of the Y."]}}